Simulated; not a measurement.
{"formula": "Sr2Ni3Si2", "space_group": "Pmma", "property": "electric field gradients and quadrupole couplings", "method": {"name": "r²SCAN", "program": "our DFT code", "known_error": "In our tests on 74 crystals, 83 quadrupole couplings of various elements lay typically 10% from the measured ones, and within 25% four times in five, though small ones can be far off."}, "notes": ["The gradients are for atoms at rest. Vzz is the tensor's principal value of largest size. A coupling is the size of eQVzz/h, for the isotope's tabulated quadrupole moment Q (Stone, IAEA, INDC(NDS)-0833, 2021). A site's number counts its element's sites in the structure's order."], "caution": "Some of these results are doubtful; see the notes after them.", "structure": {"cell": {"a": 9.315, "b": 3.935, "c": 7.251}, "sites": [["Sr", "2a", 0, 0, 0], ["Sr", "2f", 0.25, 0.5, 0.3165], ["Ni", "2e", 0.25, 0, 0.6682], ["Ni", "4j", 0.0727, 0.5, 0.6414], ["Si", "2c", 0, 0, 0.5], ["Si", "2f", 0.25, 0.5, 0.853]], "relaxed_in": "r²SCAN", "starting_structure": "a calculated one, made by putting other elements into a structure from the Materials Project or the Crystallography Open Database and relaxing it with the learned potential PET-OMat"}, "values": {"sites": {"Sr1": {"Vzz_1e21_V_per_m2": 9.85, "asymmetry": 0.97, "isotope": "87Sr", "quadrupole_coupling_size_MHz": 72.6, "highest_NQR_line_MHz": 11.1}, "Sr2": {"Vzz_1e21_V_per_m2": 8.57, "asymmetry": 0.28, "isotope": "87Sr", "quadrupole_coupling_size_MHz": 63.2, "highest_NQR_line_MHz": 10.5}, "Ni1": {"Vzz_1e21_V_per_m2": 1.63, "asymmetry": 0.86, "Vzz_axis": "along c", "isotope": "61Ni", "quadrupole_coupling_size_MHz": 6.38, "highest_NQR_line_MHz": 3.56}, "Ni2": {"Vzz_1e21_V_per_m2": -4.16, "asymmetry": 0.7, "Vzz_axis": "towards a neighbouring Ni", "isotope": "61Ni", "quadrupole_coupling_size_MHz": 16.3, "highest_NQR_line_MHz": 8.8}, "Si1": {"Vzz_1e21_V_per_m2": -4.65, "asymmetry": 0.66}, "Si2": {"Vzz_1e21_V_per_m2": 2.79, "asymmetry": 0.27}}}, "ground_state": {"method": "r²SCAN", "program": "our DFT code", "energy_above_hull_meV_per_atom": 63, "magnetic_order": "none"}, "notes_on_the_results": {"notes": ["At Ni1, a coarser mesh of k-points changes the gradient by 6%.", "By Löwdin's projections, Ni1's d orbitals hold 8.88 electrons, and dxy + dx²−y² − (dxz + dyz)/2 − dz² is −0.09, with z along the axis of Vzz; Ni2's d orbitals hold 8.90 electrons, and dxy + dx²−y² − (dxz + dyz)/2 − dz² is +0.08, with z along the axis of Vzz. These counts move charge from anions to cations, so they compare only between sites with like neighbours, and to about 0.03 electron. A positive imbalance makes Vzz more positive, but uneven p orbitals, which aren't counted, often outweigh it.", "The gradient at Ni1 and Ni2 is less sure than the known error says. In our repeats of gradients over 0.3 × 10²¹ V/m² that passed our other checks, our DFT code's and VASP's sizes differed by over a quarter at 17 of 48 sites of Ni and 12 of 44 of Ir, against 4% of all others.", "At Sr1, Sr2, Si1 and Si2, a coarser mesh of k-points may change the gradient by up to a quarter, or by 0.04 × 10²¹ V/m² where it is small.", "Where the asymmetry is near 1, Vzz's sign and axis say little."]}, "run_times": {"this_property": ["Our DFT code, r²SCAN single point with electric field gradients, 2 runs (14 atoms): 12 s (320 k-points) and 24 s (720 k-points) on 16 vCPUs (AMD EPYC).", "Our DFT code, r²SCAN single point (14 atoms, 360 k-points): 19 s on 16 vCPUs (AMD EPYC).", "Together these used 15 vCPU-minutes."]}}